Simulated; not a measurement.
{"formula": "CdGa2Te4", "space_group": "I-4", "property": "phonon spectrum", "method": {"name": "harmonic phonons by finite displacements in r²SCAN+rVV10", "program": "The DFT code for the forces and phonopy 4.13 for the interpolation, with our own scripts for the force constants and sums", "known_error": "In our tests of r²SCAN on insulators without moments, the highest optical frequency at Γ, without any longitudinal shift, was typically 1.3% from the measured one (91 crystals) and the entropy at 298 K 1.2% (62), with nine in ten within about 6 and 4%, but one soft polar mode was 30% too low."}, "notes": ["The force constants are from frozen waves at 4 distinct wavevectors, on a superlattice that is at least 12 Å across.", "The LO–TO splitting is from Born charges and ε∞ found by perturbation theory with r²SCAN.", "The optical frequencies at Γ are without the shift of the longitudinal modes.", "The sums over the modes are given whether or not the crystal survives to each temperature, and leave out anharmonicity and thermal expansion.", "An instability between the calculated wavevectors could be missed, as could a weak one to a uniform strain.", "The Debye temperature is that of a Debye spectrum with the same mean frequency, and can lie far from the usual one, which rests on the sound waves.", "The dispersion's lines are in the reciprocal axes of the conventional cell, and run from Γ up to the wave that doubles the primitive cell. A point with * is interpolated, which is least sure for the lowest branches, and can make a real mode imaginary. At ζ = 0 the longitudinal modes have their shift for that direction.", "Wavevectors q are in the reciprocal axes of the conventional cell.", "The values leave out spin–orbit coupling.", "The remaining notes are on the crystal's structure and ground state.", "The gap in r²SCAN+rVV10 is typically 20 to 30% too narrow, by our tests.", "With spin–orbit coupling a gap in r²SCAN+rVV10 is usually too narrow, so it needn't be nearer the real one than the gap without."], "structure": {"cell": {"a": 6.166, "c": 11.767}, "sites": [["Cd", "2a", 0, 0, 0], ["Ga", "2b", 0, 0, 0.5], ["Ga", "2c", 0, 0.5, 0.25], ["Te", "8g", 0.2238, 0.2481, 0.6386]], "relaxed_in": "r²SCAN+rVV10", "starting_structure": "a measured one from the Crystallography Open Database"}, "values": {"has_imaginary_modes": false, "highest_frequency_cm-1": 225, "optical_frequencies_at_gamma_cm-1": [52, 52, 64, 75, 75, 93, 103, 131, 141, 141, 142, 156, 176, 194, 194, 208, 208, 217], "highest_longitudinal_frequency_at_gamma_cm-1": 225, "frequencies_at_zone_boundary_cm-1": {"q = (1/2, 1/2, 0)": [32, 37, 42, 43, 48, 53, 67, 74, 96, 118, 129, 136, 141, 144, 156, 178, 198, 204, 205, 212, 223], "q = (1/2, 0, 1/2)": [34, 43, 48, 54, 58, 63, 69, 76, 88, 107, 115, 132, 141, 151, 153, 175, 196, 203, 211, 213, 219], "q = (0, 0, 1)": [40, 40, 48, 51, 51, 63, 63, 69, 75, 102, 126, 141, 141, 146, 155, 188, 193, 193, 219, 219, 224]}, "dispersion_cm-1": {"(ζ, 0, 0)": {"ζ = 0": [0, 0, 0, 52, 53, 64, 75, 76, 93, 103, 131, 141, 142, 146, 156, 176, 194, 199, 208, 217, 220], "ζ = 1/4*": [24, 28, 36, 49, 57, 61, 72, 74, 92, 103, 125, 136, 144, 150, 153, 175, 196, 201, 210, 214, 219], "ζ = 1/2*": [37, 41, 47, 51, 60, 65, 69, 73, 88, 107, 117, 130, 142, 151, 154, 175, 196, 203, 210, 213, 219], "ζ = 3/4*": [41, 45, 48, 51, 55, 63, 67, 70, 80, 106, 124, 130, 142, 152, 153, 182, 194, 199, 215, 218, 220], "ζ = 1": [40, 40, 48, 51, 51, 63, 63, 69, 75, 102, 126, 141, 141, 146, 155, 188, 193, 193, 219, 219, 224]}, "(ζ, ζ, 0)": {"ζ = 0": [0, 0, 0, 52, 53, 64, 75, 76, 93, 103, 131, 141, 142, 146, 156, 176, 194, 199, 208, 217, 220], "ζ = 1/8*": [16, 21, 28, 51, 53, 63, 73, 74, 93, 103, 128, 138, 144, 147, 156, 175, 195, 200, 209, 216, 219], "ζ = 1/4*": [29, 39, 45, 49, 50, 59, 67, 72, 93, 106, 127, 134, 144, 150, 154, 175, 196, 201, 211, 213, 218], "ζ = 3/8*": [34, 41, 44, 46, 49, 55, 63, 74, 94, 113, 131, 131, 143, 148, 154, 177, 197, 203, 208, 212, 221], "ζ = 1/2": [32, 37, 42, 43, 48, 53, 67, 74, 96, 118, 129, 136, 141, 144, 156, 178, 198, 204, 205, 212, 223]}, "(0, 0, ζ)": {"ζ = 0": [0, 0, 0, 52, 52, 64, 75, 75, 94, 103, 131, 141, 141, 142, 161, 187, 194, 194, 208, 208, 225], "ζ = 1/4*": [14, 14, 22, 52, 52, 62, 74, 74, 90, 105, 132, 139, 141, 141, 161, 187, 194, 194, 210, 210, 225], "ζ = 1/2*": [27, 27, 42, 52, 52, 58, 70, 70, 84, 107, 132, 137, 141, 141, 160, 187, 193, 193, 214, 214, 224], "ζ = 3/4*": [37, 37, 49, 51, 51, 62, 65, 65, 78, 105, 128, 141, 141, 142, 158, 187, 193, 193, 218, 218, 224], "ζ = 1": [40, 40, 48, 51, 51, 63, 63, 69, 75, 102, 126, 141, 141, 146, 155, 188, 193, 193, 219, 219, 224]}}, "density_of_states": {"bin_width_cm-1": 20, "percent_of_modes": [0, 7, 18, 12, 5, 6, 9, 14, 4, 7, 16, 2]}, "mean_frequency_cm-1": 121, "mean_frequency_by_element_cm-1": {"Cd": 96, "Ga": 162, "Te": 107}, "debye_temperature_of_the_mean_frequency_K": 232, "widest_gap_cm-1": 13, "branch_groups": [{"branches": 15, "range_cm-1": [0, 161], "kinetic_energy_percent": {"Te": 68, "Cd": 20, "Ga": 12}}, {"branches": 6, "range_cm-1": [174, 225], "kinetic_energy_percent": {"Ga": 69, "Te": 30}}], "zero_point_energy_meV_per_atom": 22.5, "vibrational_free_energy_meV_per_atom": {"50 K": 21, "100 K": 14, "200 K": -14, "298 K": -53, "600 K": -218, "1000 K": -495}, "vibrational_entropy_J_per_K_mol_atoms": {"50 K": 8.1, "100 K": 18.8, "200 K": 33.6, "298 K": 43.0, "600 K": 60.2, "1000 K": 72.8}, "isochoric_heat_capacity_J_per_K_mol_atoms": {"50 K": 11.6, "100 K": 19.0, "200 K": 23.1, "298 K": 24.1, "600 K": 24.7, "1000 K": 24.9}, "isochoric_specific_heat_at_298_K_J_per_g_K": 0.221, "mean_on_site_force_constant_N_per_m": {"Cd": 78, "Ga": 126, "Te": 109}, "rms_displacement_along_one_axis_at_298_K_Å": {"Cd": 0.134, "Ga": 0.119, "Te": 0.117}, "rms_displacement_along_one_axis_at_0_K_Å": {"Cd": 0.046, "Ga": 0.046, "Te": 0.041}, "rms_displacement_by_axis_at_298_K_Å": {"Cd": {"c": 0.14, "perpendicular to c": 0.131}, "Ga": {"c": 0.113, "perpendicular to c": 0.122}, "Te": {"c": 0.115, "perpendicular to c": 0.117}}}, "measured": ["Measured: highest zone-centre phonon 234 cm⁻¹ (Raman scattering)."], "ground_state": {"method": "r²SCAN+rVV10", "program": "dft", "energy_above_hull_meV_per_atom": 0, "magnetic_order": "none"}, "notes_on_the_results": {"notes": ["The zone's boundary is listed only where a wave doubles the cell. The softest mode there has 60% of its kinetic energy on Te, 22% on Cd and 18% on Ga."]}, "run_times": {"this_property": ["r²SCAN+rVV10 single point, 13 runs (7 atoms, 128 k-points): 18 to 34 s each on 4 vCPUs (AMD EPYC), summing to 6.5 min.", "r²SCAN+rVV10 single point, 38 runs (14 atoms, 64 k-points): 14 to 25 s each on 16 vCPUs (AMD EPYC), summing to 12 min.", "r²SCAN DFPT permittivity and Born charges with their ground state (7 atoms, 75 k-points, 7×7×7 k-mesh for the density and further k-points of its own for the field's response): 98 s on 4 vCPUs (AMD EPYC 9R45).", "phonopy, phonon spectrum and thermal properties from given force constants (7 atoms): 3 s on 4 vCPUs (AMD EPYC).", "phonopy, phonon density of states from given force constants (7 atoms): 2 s on 4 vCPUs (AMD EPYC).", "phonopy, phonon dispersion from given force constants (7 atoms): 2 s on 4 vCPUs (AMD EPYC).", "Together these used 3.7 vCPU-hours."]}}